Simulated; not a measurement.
{"formula": "Na2Cu4S3", "space_group": "C2/m", "property": "point defect", "of": {"defect": "S vacancy", "site": ["S", "4i", 0.3509, 0, 0.4554]}, "method": {"name": "HSE06 supercell at one k-point, with the atoms held where r²SCAN left them after a search in PBEsol, and corrected for its size", "program": "VASP 6.6.1, with our DFT code for the band gap and the permittivities, and pydefect 0.10.1 for the correction", "known_error": "Seven anion vacancies' levels were 0.5 eV from measured ones on average."}, "notes": ["VASP then ran HSE06 on one of the defect's structures and on the perfect cell, with the atoms held. Those are the states that were stable in r²SCAN or might become so, and the hybrid hasn't tested any other charge. The valence-band top is the perfect cell's highest level, moved by r²SCAN's step from its k-point to the true top, and the gap of 0.8 eV is HSE06's by our DFT code.", "The remaining notes are on the crystal's structure and ground state.", "r²SCAN puts Cu's and Ag's filled d levels too high, so such a compound's gap is typically 0.6 to 1.1 eV too narrow, and can close."], "caution": "Some of these results are doubtful; see the notes after them.", "values": {"host_band_gap_eV": 0.78, "stable_charges": [0], "further_charges_may_be_stable": true, "transition_levels": []}, "structure": {"cell": {"a": 15.959, "b": 3.798, "c": 10.198, "beta": 107.92}, "sites": [["Na", "4i", 0.1688, 0, 0.3423], ["Na", "4i", 0.3122, 0, 0.1573], ["Cu", "4i", 0.0896, 0, 0.0079], ["Cu", "4i", 0.0863, 0, 0.5869], ["Cu", "4i", 0.475, 0, 0.8676], ["Cu", "4i", 0.4843, 0, 0.6178], ["S", "4i", 0.0282, 0, 0.7722], ["S", "4i", 0.3355, 0, 0.8859], ["S", "4i", 0.3509, 0, 0.4554]], "relaxed_in": "r²SCAN", "starting_structure": "a measured one from the Crystallography Open Database"}, "ground_state": {"method": "r²SCAN", "program": "our DFT code", "energy_above_hull_meV_per_atom": 19, "magnetic_order": "none"}, "notes_on_the_results": {"notes": ["Charges from +2 to 0 were calculated, in a supercell of 54 atoms whose images lie 9.8 Å apart. There, at one mean-value k-point, away from Γ, VASP relaxed seven defect structures with PBEsol, and then, with r²SCAN, the best at each charge that the defect held. A relaxation stops, often at its first step in the second functional, once it is predicted to gain under 4 meV more in the first or 8 meV in the second, and that gain is counted. One that runs out of steps may have up to 50 meV left. The size correction (after Kumagai and Oba) uses a static permittivity of 10.3 to 16.0 by axis, from our DFT code's perturbation theory with r²SCAN. That functional gives this crystal a direct gap of only 0.13 eV, so the permittivity is a rough one, from a coarse k-mesh that avoids the points of high symmetry. Of three sites it is on the one that is lowest at a charge of +2, by 0.17 and 0.25 eV in PBEsol. Its other charges were started only there, and on another site its levels may differ.", "The defect is neutral at every Fermi level, with no level found in the gap. No positive state was found to be stable in the gap. No negative state was found to be stable in the gap.", "Counting from the valence-band top, the study from r²SCAN's energies, in the same gap, has no level in the gap.", "At a charge of 0, its 3 nearest Cu (at first 2.25 Å away) move about 0.15 Å inwards.", "No run was made at a negative charge, since the search stops where PBEsol shows no level of the defect's own for more electrons, so such a state isn't ruled out."]}, "run_times": {"this_property": ["Our DFT code, r²SCAN single point (18 atoms, 36 k-points): 15 s on 4 vCPUs (AMD EPYC).", "Our DFT code, HSE06 single point, 2 runs (18 atoms, 60 k-points): 3.0 to 3.8 min each on 16 vCPUs (AMD EPYC).", "Our DFT code, HSE06 single point with band energies (18 atoms, 60 k-points, bands at 5 k-points): 6.9 min on 16 vCPUs (AMD EPYC).", "Our DFT code, r²SCAN single point with band energies (18 atoms, 60 k-points, bands at 4 k-points): 18 s on 4 vCPUs (AMD EPYC).", "Our DFT code, r²SCAN DFPT permittivity and Born charges with their ground state (18 atoms, 36 k-points): 5.8 min on 16 vCPUs (AMD EPYC).", "Our DFT code, r²SCAN DFPT Γ-point phonons with their ground state (18 atoms, 36 k-points): 30 min on 16 vCPUs (AMD EPYC).", "pydefect, finite-size charge corrections, 5 runs: 2 to 3 s each on 4 vCPUs (AMD EPYC), summing to 14 s.", "Its runs, timed or not, include those on the perfect crystal, and the semilocal search for the defect's structures."]}}